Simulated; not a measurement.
{"formula": "CaAgZnF6", "space_group": "P4_2nm", "property": "piezoelectric response", "method": {"name": "r²SCAN, from the Berry phases and stresses of strained cells, the Born charges and the vibrations at Γ, at 0 K", "program": "dft", "known_error": "In our tests of r²SCAN on three crystals like wurtzite, d₃₃ was 2 to 20% from the measured one, and a soft crystal's coefficients, or those whose electrons' and atoms' parts largely cancel, can be much further off; none of those tests was on a magnet."}, "notes": ["The remaining notes are on the crystal's structure and ground state.", "r²SCAN can choose the wrong magnetic order, or give one to a crystal that really has none."], "caution": "The crystal's structure or ground state is in some doubt; see the notes after the results.", "structure": {"cell": {"a": 4.909, "c": 10.37}, "sites": [["Ag", "2a", 0, 0, 0], ["Ca", "2a", 0, 0, 0.3291], ["Zn", "2a", 0, 0, 0.6667], ["F", "4c", 0.1862, 0.1862, 0.8161], ["F", "4c", 0.1974, 0.1974, 0.5089], ["F", "4c", 0.2163, 0.2163, 0.166]], "relaxed_in": "r²SCAN", "starting_structure": "a calculated one from the Alexandria database"}, "values": {"largest_longitudinal_e_C_per_m2": null, "largest_longitudinal_d_pC_per_N": null, "largest_shear_d_pC_per_N": null, "size_of_hydrostatic_d_pC_per_N": null, "largest_longitudinal_g_mV_m_per_N": null, "largest_thickness_coupling_k2_percent": null, "largest_shear_thickness_coupling_k2_percent": null, "largest_clamped_film_e31f_C_per_m2": null, "largest_harvesting_figure_GPa": null, "e_C_per_m2": null, "d_pC_per_N": null}, "ground_state": {"method": "r²SCAN", "program": "dft", "energy_above_hull_meV_per_atom": 75, "magnetic_order": "antiferromagnetic"}, "notes_on_the_results": {"notes": ["No reliable coefficients were found. A vibration at Γ is imaginary, at 85i cm⁻¹, so in r²SCAN the crystal would distort, unless zero-point motion or heat holds it. The response to a strain is given only at a minimum. That vibration's kinetic energy is 88% F. Moving the atoms along the vibration at 85i cm⁻¹ would lower the space group to Cm or Pc, or further, depending on how its components are combined.", "The remaining notes are on the crystal's structure and ground state.", "Without a U, the gap in r²SCAN of a compound with moments on an open d shell can be several times too narrow."]}, "run_times": {"this_property": ["r²SCAN finite-difference Γ-point phonons with their ground state (36 atoms, 72 k-points, spin-polarised): 78 min on 16 vCPUs (Intel Xeon).", "r²SCAN single point with Berry-phase polarisation, 55 runs (36 atoms, 128 k-points, spin-polarised): 85 s to 4.4 min each on 16 vCPUs, summing to 2.5 h.", "HSE06 single point (36 atoms, 24 k-points, spin-polarised): 4.6 min on 16 vCPUs (Intel Xeon).", "HSE06 DFPT permittivity and Born charges with their ground state (36 atoms, 24 k-points, further k-points of its own for the field's response, spin-polarised): 31 min on 32 vCPUs (Intel Xeon).", "Together these used 78 vCPU-hours."]}}